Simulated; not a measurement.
{"formula": "K3Ca2VF9", "space_group": "P-3m1", "property": "electric field gradients and quadrupole couplings", "method": {"name": "r²SCAN+U (U = 1 eV on V)", "program": "dft", "known_error": "In our tests on 74 crystals, none a known magnet or with a U, 83 quadrupole couplings lay typically 10% from the measured ones, but small ones can be far off, and in four salts with nearly degenerate d orbitals Fe's Mössbauer splittings were mostly 1.6 to 3 times too large."}, "notes": ["The gradients are for atoms at rest. Vzz is the tensor's principal value of largest size. A coupling is the size of eQVzz/h, for the isotope's tabulated quadrupole moment Q (Stone, IAEA, INDC(NDS)-0833, 2021). A site's number counts its element's sites in the structure's order.", "The gradients are those of the magnetic state, whose order, uneven filling of the orbitals or slight distortion can give a site a gradient or an asymmetry that the structure's symmetry forbids. Where it makes a site's atoms differ, the largest is given. An NQR line leaves out the hyperfine field of that order, which would split it.", "The remaining notes are on the crystal's structure and ground state.", "In our tests on five chlorides and bromides, the gap in r²SCAN with a U was up to 1.5 eV too narrow. We have tested no fluoride, whose gap may be several eV too narrow.", "r²SCAN+U can choose the wrong magnetic order, or give one to a crystal that really has none."], "caution": "The crystal's structure or ground state is in some doubt; see the notes after the results.", "structure": {"cell": {"a": 6.101, "c": 7.487}, "sites": [["K", "1a", 0, 0, 0], ["K", "2d", "1/3", "2/3", 0.3389], ["Ca", "2d", "1/3", "2/3", 0.8253], ["V", "1b", 0, 0, 0.5], ["F", "3e", 0.5, 0, 0], ["F", "6i", 0.1612, 0.8388, 0.6576]], "relaxed_in": "r²SCAN+U (U = 1 eV on V)", "starting_structure": "a calculated one from the Alexandria database"}, "values": {"sites": {"K1": {"Vzz_1e21_V_per_m2": -0.178, "asymmetry": 0.0, "isotope": "39K", "quadrupole_coupling_size_MHz": 0.259, "highest_NQR_line_MHz": 0.13}, "K2": {"Vzz_1e21_V_per_m2": 0.138, "asymmetry": 0.0, "isotope": "39K", "quadrupole_coupling_size_MHz": 0.201, "highest_NQR_line_MHz": 0.101}, "Ca": {"Vzz_1e21_V_per_m2": -0.24, "asymmetry": 0.0, "isotope": "43Ca", "quadrupole_coupling_size_MHz": 0.237, "highest_NQR_line_MHz": 0.051}, "V": {"Vzz_1e21_V_per_m2": 0.148, "asymmetry": 0.0, "Vzz_axis": "along c", "isotope": "51V", "quadrupole_coupling_size_MHz": 0.186, "highest_NQR_line_MHz": 0.04}, "F1": {"Vzz_1e21_V_per_m2": -0.4, "asymmetry": 0.2}, "F2": {"Vzz_1e21_V_per_m2": 3.21, "asymmetry": 0.01}}}, "ground_state": {"method": "r²SCAN+U", "program": "dft", "energy_above_hull_meV_per_atom": 23, "magnetic_order": "ferromagnetic", "kind_of_order_is_decided_in_this_method": false}, "notes_on_the_results": {"notes": ["By Löwdin's projections, V's d orbitals hold 3.51 electrons, and dxy + dx²−y² − (dxz + dyz)/2 − dz² is −0.02, with z along the axis of Vzz. These counts move charge from anions to cations, so they compare only between sites with like neighbours, and to about 0.03 electron. A positive imbalance makes Vzz more positive, but uneven p orbitals, which aren't counted, often outweigh it.", "The remaining notes are on the crystal's structure and ground state.", "The magnetic order is undecided, since the lowest states are too close to rank with confidence.", "The gap depends on the order: in r²SCAN+U and on the same k-points, another state, with opposed spins and no net moment, has a gap that is 0.05 eV wider."]}, "run_times": {"this_property": ["r²SCAN+U single point with electric field gradients (15 atoms, 144 k-points, spin-polarised): 33 s on 4 vCPUs (AMD EPYC).", "r²SCAN+U single point (15 atoms, 144 k-points, spin-polarised): 72 s on 4 vCPUs (Intel Xeon).", "Together these used 7.0 vCPU-minutes."]}}